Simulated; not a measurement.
{"formula": "Sc2Zn6Sn3", "space_group": "P-62m", "property": "electric field gradients and quadrupole couplings", "method": {"name": "r²SCAN", "program": "dft", "known_error": "In our tests on 74 crystals, 83 quadrupole couplings of various elements lay typically 10% from the measured ones, and within 25% four times in five, though small ones can be far off."}, "notes": ["The gradients are for atoms at rest. Vzz is the tensor's principal value of largest size. A coupling is the size of eQVzz/h, for the isotope's tabulated quadrupole moment Q (Stone, IAEA, INDC(NDS)-0833, 2021). A site's number counts its element's sites in the structure's order.", "Spin–orbit coupling is left out, which can move the gradients at and beside Sn. In our tests it moved some heavy elements' by next to nothing, and Bi's in Bi₂Se₃ by over half.", "The remaining notes are on the crystal's structure and ground state.", "r²SCAN puts grey tin, the reference for Sn, about 0.1 eV per atom too far below white tin, the metal (against the real difference in Mehl et al., arXiv:2010.07168). So a metal's formation energy can be about 0.1 eV too high for each Sn atom, as our fit to measured intermetallics also finds, with a wide scatter. That changes its energy above the hull only where elemental Sn is a competing phase."], "caution": "Some of these results are doubtful; see the notes after them.", "structure": {"cell": {"a": 7.796, "c": 4.049}, "sites": [["Sc", "2c", "1/3", "2/3", 0], ["Zn", "3f", 0.1862, 0, 0], ["Zn", "3g", 0.7442, 0, 0.5], ["Sn", "3g", 0.4076, 0, 0.5]], "relaxed_in": "r²SCAN", "starting_structure": "a guess, made by putting other elements into a known structure and scaling its cell"}, "values": {"sites": {"Sc": {"Vzz_1e21_V_per_m2": -1.66, "asymmetry": 0.0, "Vzz_axis": "along c", "isotope": "45Sc", "quadrupole_coupling_size_MHz": 8.81, "highest_NQR_line_MHz": 1.89}, "Zn1": {"Vzz_1e21_V_per_m2": -1.33, "asymmetry": 0.15, "isotope": "67Zn", "quadrupole_coupling_size_MHz": 3.93, "highest_NQR_line_MHz": 1.17}, "Zn2": {"Vzz_1e21_V_per_m2": 1.57, "asymmetry": 0.15, "isotope": "67Zn", "quadrupole_coupling_size_MHz": 4.64, "highest_NQR_line_MHz": 1.39}, "Sn": {"Vzz_1e21_V_per_m2": 6.74, "asymmetry": 0.35}}}, "ground_state": {"method": "r²SCAN", "program": "dft", "energy_above_hull_meV_per_atom": 145, "magnetic_order": "none"}, "notes_on_the_results": {"notes": ["At Zn1, Zn2 and Sn, a coarser mesh of k-points may change the gradient by up to a quarter, or by 0.04 × 10²¹ V/m² where it is small."]}, "run_times": {"this_property": ["r²SCAN single point with electric field gradients, 2 runs (11 atoms): 34 s (588 k-points) and 49 s (1,024 k-points) on 4 vCPUs (AMD EPYC)."]}}